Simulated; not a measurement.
{"formula": "Mg2HfTi", "space_group": "R3m", "property": "plasma frequency and Fermi velocity", "method": {"name": "r²SCAN", "program": "The DFT code and BoltzTraP2 26.3.1", "known_error": "In our tests on 28 metals, its plasma frequencies missed the measured ones by 13% in the median and were mostly too high, most of all in the magnets Fe and FeSn, at 1.7 and 2.6 times the measured."}, "notes": ["BoltzTraP2 interpolated the bands from 625 irreducible k-points. The sums over the Fermi surface are at 300 K, without spin–orbit coupling. The plasma frequency is Drude's, unscreened. All electrons are taken to have one mean free path λ, which isn't calculated. Correlations that make electrons heavier are left out."], "values": {"plasma_frequency_eV": 3.05, "rms_fermi_velocity_1e5_m_per_s": 3.92, "resistivity_times_mean_free_path_1e-16_ohm_m2": 21.6, "lowest_plasma_frequency_eV": 1.9, "highest_plasma_frequency_eV": 3.49, "resistivity_times_mean_free_path_along_best_axis_1e-16_ohm_m2": 16.7, "resistivity_times_mean_free_path_along_worst_axis_1e-16_ohm_m2": 51.9}, "structure": {"cell": {"a": 3.115, "c": 30.146}, "sites": [["Mg", "3a", 0, 0, 0], ["Mg", "3a", 0, 0, 0.4204], ["Hf", "3a", 0, 0, 0.5786], ["Ti", "3a", 0, 0, 0.8366]], "relaxed_in": "r²SCAN", "starting_structure": "a calculated one from the Alexandria database"}, "ground_state": {"method": "r²SCAN", "program": "dft", "energy_above_hull_meV_per_atom": 84, "magnetic_order": "none"}, "notes_on_the_results": {"notes": ["The plasma frequency is 3.49 eV in the ab plane and 1.90 along c, with a root mean square of 3.05. On their own k-mesh, these sums have 0.49 states per eV and atom at the Fermi level.", "The resistivity times λ is 16.7 × 10⁻¹⁶ Ω m² in the ab plane and 51.9 along c, with a harmonic mean of 21.6."]}, "run_times": {"this_property": ["r²SCAN single point with band energies, 5 runs (4 atoms, 675 k-points): from 14 s (bands at 111 k-points) to 21 s (bands at 625 k-points) on 4 vCPUs (AMD EPYC), summing to 90 s.", "BoltzTraP2, band interpolation and Boltzmann transport, 3 runs (4 atoms, 3 bands): from 3 s (111 irreducible k-points) to 5 s (625 irreducible k-points) on 4 vCPUs (Intel Xeon), summing to 11 s.", "Together these used 6.7 vCPU-minutes."]}}